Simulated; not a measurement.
{"formula": "RbPt2Se3", "space_group": "R-3m", "property": "orbital make-up of the electronic states", "method": {"name": "r²SCAN+rVV10, with Löwdin's projections of the states", "program": "our DFT code", "known_error": "In our tests on 61 crystals, our DFT code and VASP agreed within 0.05 eV on a centre and 1 point on a share nine times in ten, but another choice of orbitals often changes a share by 10 to 60% of itself, and typically moves a centre by 0.1 eV, or by 0.3 for an early metal's d and 0.7 for a metal's p."}, "notes": ["Our DFT code projects the states on free atoms' orbitals, made orthogonal by Löwdin's method, and our own script averages over energy, so counts and shares are approximate.", "A shell's centre is the mean energy of the middle 80% of its filled states, over all its element's atoms, and its marks are the means around their 10% and 90% points. Its count includes its share of the bonds, so a formally empty shell has one too.", "Energies are from the valence-band top, and states are counted down to −12 eV, or −17 for Rb 4p and Se 4p. A shell may have gaps between its marks, so its centre is a mean and needn't be a level. Weight in a distant band can pull a mark far out, and the centre too.", "The shares of the highest filled and the lowest empty state are means over any states that are degenerate with them. Those within 0.3 eV can differ, since a flatter band nearby can outweigh that state.", "The rest of the states lies in shells that aren't named, such as most elements' outer s, or in no orbital, as between the atoms. Most metals' empty p shells aren't projected on, so their neighbours' counts and shares take in part of that weight.", "These states are calculated without spin–orbit coupling, which would split Pt 5d, Rb 4p and Se 4p.", "The remaining notes are on the crystal's structure and ground state.", "The gap in r²SCAN+rVV10 is typically 20 to 30% too narrow, by our tests.", "With spin–orbit coupling a gap in r²SCAN+rVV10 is usually too narrow, so it needn't be nearer the real one than the gap without."], "values": {"filled_shells": {"Rb 4p": {"electrons_per_atom": 6.0, "centre_eV": -10.99, "lower_mark_eV": -11.1, "upper_mark_eV": -10.9}, "Pt 5d": {"electrons_per_atom": 8.7, "centre_eV": -2.6, "lower_mark_eV": -5.1, "upper_mark_eV": -0.7}, "Se 4p": {"electrons_per_atom": 4.5, "centre_eV": -3.07, "lower_mark_eV": -5.5, "upper_mark_eV": -0.4}}, "shares_within_0.3_eV_of_the_valence_band_top_percent": {"Se 4p": 63, "Pt 5d": 34, "the rest": 3}, "shares_within_0.3_eV_of_the_conduction_band_bottom_percent": {"Se 4p": 56, "Pt 5d": 35, "the rest": 9}, "shares_of_the_highest_filled_state_percent": {"Se 4p": 63, "Pt 5d": 35, "the rest": 2}, "shares_of_the_lowest_empty_state_percent": {"Se 4p": 53, "Pt 5d": 37, "the rest": 10}}, "structure": {"cell": {"a": 7.387, "c": 19.98}, "sites": [["Rb", "6c", 0, 0, 0.1999], ["Pt", "3a", 0, 0, 0], ["Pt", "9e", 0.5, 0, 0], ["Se", "18h", 0.1626, 0.8374, 0.6038]], "relaxed_in": "r²SCAN+rVV10", "starting_structure": "a calculated one from the Materials Project"}, "ground_state": {"method": "r²SCAN+rVV10", "program": "our DFT code", "energy_above_hull_meV_per_atom": 0, "magnetic_order": "none"}, "notes_on_the_results": {"notes": ["The highest energy at which Rb 4p holds most of the states is −10.91 eV, and the next band begins 4.35 eV above that."]}, "run_times": {"this_property": ["Our DFT code, r²SCAN+rVV10 single point with density of states (12 atoms, 4×4×4 k-mesh, 9×9×9 k-mesh for the density of states): 24 s on 16 vCPUs (AMD EPYC)."]}}